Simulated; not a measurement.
{"formula": "KCuZrSe3", "space_group": "Cmcm", "property": "surface energy and band edges", "of": {"face": "(0 1 0)", "termination": "half a plane of K, with 2 Se at 1.86 Å beneath it as cut"}, "method": {"name": "r²SCAN on a slab, with HSE06 for the band edges that are marked so", "program": "dft", "known_error": "In our tests on ten faces, ionisation energies were on average 0.4 eV off in HSE06 and 0.8 in r²SCAN, and up to 1.1 and 1.7 too low (MgO), and seven faces' affinities 0.3 and 0.4 eV off on average, and up to 0.9 and 1.2; the surface energy is untested."}, "notes": ["The cut leaves half of one plane on each side, and a face that ends in a whole plane can have very different values.", "The cut breaks 20.1 K–Se (3.29 to 3.60 Å) bonds per nm², for the two new faces together.", "The slab is bare and stoichiometric. A learned potential (PET-OMat) chose its cut and starting positions, from which r²SCAN relaxed it, with its middle held. A reconstruction may have been missed.", "The remaining notes are on the crystal's structure and ground state.", "r²SCAN puts Cu's and Ag's filled d levels too high, so such a compound's gap is typically 0.6 to 1.1 eV too narrow, and can close."], "structure": {"cell": {"a": 3.898, "b": 14.682, "c": 10.206}, "sites": [["K", "4c", 0, 0.2519, 0.25], ["Cu", "4c", 0, 0.5328, 0.25], ["Zr", "4a", 0, 0, 0], ["Se", "4c", 0, 0.9328, 0.25], ["Se", "8f", 0, 0.3765, 0.5541]], "relaxed_in": "r²SCAN", "starting_structure": "a calculated one from the Materials Project", "slab": {"atoms": 72, "thickness_A": 22.0, "surface_cell": {"a": 7.8, "b": 10.21, "gamma": 90.0}}}, "values": {"surface_energy_J_per_m2": 0.3, "ionisation_energy_eV": 2.05, "electron_affinity_eV": 1.54, "ionisation_energy_hse06_eV": 2.44, "electron_affinity_hse06_eV": 1.43, "gap_at_face_eV": 0.51, "tensile_surface_stress_averaged_over_directions_N_per_m": -0.1, "outer_atoms_move_out_from_slab_middle_A": {"K": -0.41}}, "ground_state": {"method": "r²SCAN", "program": "dft", "energy_above_hull_meV_per_atom": 0, "magnetic_order": "none"}, "run_times": {"this_property": ["The learned potential PET-OMat, first guess at the structure, which DFT may not use (12 atoms): 7 s on 4 vCPUs (AMD EPYC).", "The learned potential PET-OMat, screening and relaxations of candidate slabs, 3 runs (at most 128 atoms): from 60 s (1 face) to 8.2 min (14 faces) on 16 vCPUs (AMD EPYC), summing to 10 min.", "r²SCAN relaxation in a fixed cell, 3 runs (cell with vacuum): from 1.8 min (36 atoms, 12 k-points, 5 steps) to 3.9 min (48 atoms, 12 k-points, 5 steps) on 4 vCPUs, summing to 8.4 min.", "r²SCAN relaxation in a fixed cell, 4 runs (cell with vacuum): from 73 s (72 atoms, 12 k-points, 6 steps) to 2.4 min (60 atoms, 30 k-points, 6 steps) on 16 vCPUs, summing to 6.2 min.", "r²SCAN single point, 4 runs: from 32 s (24 atoms, 60 k-points) to 2.9 min (48 atoms, 16 k-points, cell with vacuum) on 4 vCPUs, summing to 6.9 min.", "r²SCAN single point, 8 runs: from 13 s (36 atoms, 12 k-points, cell with vacuum) to 1.9 min (72 atoms, 16 k-points, cell with vacuum) on 16 vCPUs, summing to 7.8 min.", "r²SCAN single point with band energies, 3 runs (cell with vacuum): from 1.9 min (60 atoms, 56 k-points, bands at 21 k-points) to 4.8 min (72 atoms, 16 k-points, bands at 21 k-points) on 16 vCPUs, summing to 8.9 min.", "r²SCAN single point with band energies (12 atoms, 81 k-points, bands at 1 k-point): 15 s on 4 vCPUs (Intel Xeon).", "HSE06 single point with band energies (12 atoms, 81 k-points, bands at 3 k-points): 36 s on 16 vCPUs (AMD EPYC).", "HSE06 single point, 3 runs (cell with vacuum): from 9.0 min (48 atoms, 6 k-points) to 15 min (48 atoms, 10 k-points) on 16 vCPUs (Intel Xeon), summing to 34 min.", "Together these used 19 vCPU-hours.", "These runs were for 3 cuts of its faces together."]}}